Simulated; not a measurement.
{"series": "O K edges: perfect cells of amorphous In–Ga–Zn oxide (In:Ga:Zn = 3:1:2)", "what_changes": "the cell, or the atom", "about": "These values are gathered from the members' own records, and the series may have further members that aren't given here. A pair of members is compared in the methods that have both. The methods disagree on it if two put it in opposite orders, each by more than any stated margin, and it's otherwise too close to tell if one is within that margin. Signs are counted likewise. A percentage is null where the mean size is within the margin. Agreement between methods doesn't show that they're right.", "quantities": [{"quantity": "the edge of an O drawn at random, in eV", "methods_and_checks": ["Plane-wave PAW DFT in VASP 6.6.1, with the potentials In_d, Ga_d_GW, Zn, O and H, at 450 eV, in a periodic amorphous cell of about 72 metal atoms, made self-consistent at the one k-point (¼, ¼, ¼). Each run begins with a rough one in PBEsol, which in a charged cell gives a BRMIX warning, as it starts from neutral atoms. Every run is a single point at a structure that r²SCAN relaxed in our DFT code, in a cell that a learned potential had quenched. The O K edge is the absorption of X-rays by one O's 1s electron, in the dipole approximation, as the mean of three polarisations. The cell is made self-consistent, without spin, with a whole 1s electron or half of one taken from that O and from the cell, in the meta-GGA r²SCAN or LAK. With that density held, the empty levels are found at four special k-points. A line's energy is its level, plus the cost in total energy of the whole hole in the same functional, plus one constant for each method, which puts crystalline ZnO's highest peak at 537.6 eV, the median of seven published spectra, which span 1.1 eV. Lines are Gaussians, 1 eV wide at half height, and there are no vibrations or excitations of a second electron. Everything is for 528 to 548 eV. The edge is where the cross-section first reaches 0.25 Mb, the mean energy is weighted by it, and a peak is a maximum that stands out by 3% of the highest. An initial-state shift is the depth of r²SCAN's 1s level with no hole, less the mean in the perfect cell. The O were drawn at random. In, Ga and Zn count as bonded to O within 2.65, 2.35 and 2.5 Å, and to H within 2.45, 2.2 and 2.25, and H to O within 1.3. At three sites in r²SCAN with a whole hole, a 3×3×3 mesh in place of the four k-points changed the cross-section by 1% on average, and moved the edge and peaks by at most 0.1 eV, though a faint peak can come or go. No larger cell was tried, and no second code has repeated a spectrum. Six measured peaks of crystalline β-Ga₂O₃, In₂O₃ and Mg(OH)₂ were compared with our nearest ones. On the scale that we had fixed beforehand, from the highest peaks of ZnO and MgO, r²SCAN's with a whole hole were 1.0 eV off on average, or 30% of the peaks' spacing, which misses our bar of 15%. That matched different peaks of MgO, so after seeing the spectra we set the scale here on ZnO alone. On it the miss is 0.5 eV (15%) with a whole hole in either functional, which is no fresh test. Half a hole does as well on the oxides, but gives no separate first peak in the hydroxide. The heights weren't checked, and we found no measured spectrum of a film like these or of a defect."], "members": [{"member": "cell 1, O 104 (In3Zn)", "r²SCAN, whole hole": 531.67, "r²SCAN, half a hole": 531.56, "LAK, whole hole": 531.6}, {"member": "cell 1, O 117 (InGaZn)", "r²SCAN, whole hole": 531.72, "r²SCAN, half a hole": 531.71, "LAK, whole hole": 531.6}, {"member": "cell 1, O 128 (InGaZn2)", "r²SCAN, whole hole": 532.37, "r²SCAN, half a hole": 532.28, "LAK, whole hole": 532.35}, {"member": "cell 1, O 135 (In3Zn)", "r²SCAN, whole hole": 531.75, "r²SCAN, half a hole": 531.63, "LAK, whole hole": 531.73}, {"member": "cell 1, O 138 (In3)", "r²SCAN, whole hole": 530.92, "r²SCAN, half a hole": 530.67, "LAK, whole hole": 530.82}, {"member": "cell 1, O 152 (In2GaZn)", "r²SCAN, whole hole": 531.95, "r²SCAN, half a hole": 531.83, "LAK, whole hole": 531.95}, {"member": "cell 1, O 163 (In4)", "r²SCAN, whole hole": 531.64, "r²SCAN, half a hole": 531.41, "LAK, whole hole": 531.63}, {"member": "cell 1, O 96 (InGaZn2)", "r²SCAN, whole hole": 531.54, "r²SCAN, half a hole": 531.4, "LAK, whole hole": 531.42}, {"member": "cell 2, O 111 (In3Zn)", "r²SCAN, whole hole": 531.93, "r²SCAN, half a hole": 531.72, "LAK, whole hole": 531.88}, {"member": "cell 2, O 117 (In2GaZn)", "r²SCAN, whole hole": 531.83, "r²SCAN, half a hole": 531.71, "LAK, whole hole": 531.82}, {"member": "cell 2, O 145 (In2Ga)", "r²SCAN, whole hole": 531.6, "r²SCAN, half a hole": 531.52, "LAK, whole hole": 531.57}, {"member": "cell 2, O 146 (InZn2)", "r²SCAN, whole hole": 531.54, "r²SCAN, half a hole": 531.36, "LAK, whole hole": 531.47}, {"member": "cell 2, O 149 (GaZn3)", "r²SCAN, whole hole": 532.31, "r²SCAN, half a hole": 532.12, "LAK, whole hole": 532.26}, {"member": "cell 2, O 161 (In3Zn)", "r²SCAN, whole hole": 531.75, "r²SCAN, half a hole": 531.58, "LAK, whole hole": 531.71}, {"member": "cell 2, O 73 (Ga2Zn2)", "r²SCAN, whole hole": 532.91, "r²SCAN, half a hole": 533.14, "LAK, whole hole": 532.84}, {"member": "cell 2, O 89 (In3Zn)", "r²SCAN, whole hole": 532.1, "r²SCAN, half a hole": 531.99, "LAK, whole hole": 532.13}, {"member": "cell 3, O 102 (InGaZn)", "r²SCAN, whole hole": 532.18, "r²SCAN, half a hole": 532.15, "LAK, whole hole": 532.08}, {"member": "cell 3, O 108 (In3Zn)", "r²SCAN, whole hole": 531.88, "r²SCAN, half a hole": 531.77, "LAK, whole hole": 531.77}, {"member": "cell 3, O 146 (In3Ga)", "r²SCAN, whole hole": 531.95, "r²SCAN, half a hole": 531.75, "LAK, whole hole": 531.97}, {"member": "cell 3, O 147 (In3Zn)", "r²SCAN, whole hole": 532.06, "r²SCAN, half a hole": 531.94, "LAK, whole hole": 532.01}, {"member": "cell 3, O 154 (In2Zn)", "r²SCAN, whole hole": 531.51, "r²SCAN, half a hole": 531.37, "LAK, whole hole": 531.42}, {"member": "cell 3, O 158 (InZn3)", "r²SCAN, whole hole": 532.17, "r²SCAN, half a hole": 532.1, "LAK, whole hole": 532.04}, {"member": "cell 3, O 82 (In3)", "r²SCAN, whole hole": 531.74, "r²SCAN, half a hole": 531.69, "LAK, whole hole": 531.72}, {"member": "cell 3, O 85 (In3)", "r²SCAN, whole hole": 531.5, "r²SCAN, half a hole": 531.41, "LAK, whole hole": 531.49}, {"member": "cell 4, O 101 (Ga2Zn)", "r²SCAN, whole hole": 532.17, "r²SCAN, half a hole": 532.15, "LAK, whole hole": 532.06}, {"member": "cell 4, O 111 (GaZn2)", "r²SCAN, whole hole": 532.22, "r²SCAN, half a hole": 532.21, "LAK, whole hole": 532.16}, {"member": "cell 4, O 115 (In2Zn)", "r²SCAN, whole hole": 531.02, "r²SCAN, half a hole": 530.82, "LAK, whole hole": 530.95}, {"member": "cell 4, O 137 (In3Ga)", "r²SCAN, whole hole": 530.99, "r²SCAN, half a hole": 530.7, "LAK, whole hole": 530.94}, {"member": "cell 4, O 144 (InGa2)", "r²SCAN, whole hole": 532.52, "r²SCAN, half a hole": 532.6, "LAK, whole hole": 532.48}, {"member": "cell 4, O 74 (In2Ga)", "r²SCAN, whole hole": 531.83, "r²SCAN, half a hole": 531.73, "LAK, whole hole": 531.85}, {"member": "cell 4, O 94 (In3Zn)", "r²SCAN, whole hole": 531.42, "r²SCAN, half a hole": 531.24, "LAK, whole hole": 531.35}, {"member": "cell 4, O 96 (In3)", "r²SCAN, whole hole": 530.94, "r²SCAN, half a hole": 530.73, "LAK, whole hole": 530.89}, {"member": "cell 5, O 106 (In2Ga)", "r²SCAN, whole hole": 531.76, "r²SCAN, half a hole": 531.64, "LAK, whole hole": 531.72}, {"member": "cell 5, O 114 (InGaZn)", "r²SCAN, whole hole": 532.0, "r²SCAN, half a hole": 531.84, "LAK, whole hole": 531.98}, {"member": "cell 5, O 122 (InGaZn)", "r²SCAN, whole hole": 531.92, "r²SCAN, half a hole": 531.91, "LAK, whole hole": 531.85}, {"member": "cell 5, O 160 (In2Zn2)", "r²SCAN, whole hole": 530.95, "r²SCAN, half a hole": 530.77, "LAK, whole hole": 530.88}, {"member": "cell 5, O 163 (In2GaZn)", "r²SCAN, whole hole": 532.36, "r²SCAN, half a hole": 532.23, "LAK, whole hole": 532.29}, {"member": "cell 5, O 166 (InZn2)", "r²SCAN, whole hole": 531.54, "r²SCAN, half a hole": 531.39, "LAK, whole hole": 531.47}, {"member": "cell 5, O 73 (InGa2)", "r²SCAN, whole hole": 532.62, "r²SCAN, half a hole": 532.66, "LAK, whole hole": 532.58}, {"member": "cell 5, O 76 (In2Zn)", "r²SCAN, whole hole": 531.45, "r²SCAN, half a hole": 531.3, "LAK, whole hole": 531.38}, {"member": "cell 6, O 110 (In2Zn2)", "r²SCAN, whole hole": 531.88, "r²SCAN, half a hole": 531.77, "LAK, whole hole": 531.84}, {"member": "cell 6, O 125 (InGaZn)", "r²SCAN, whole hole": 532.07, "r²SCAN, half a hole": 531.97, "LAK, whole hole": 532.05}, {"member": "cell 6, O 130 (InGa2Zn)", "r²SCAN, whole hole": 532.28, "r²SCAN, half a hole": 532.24, "LAK, whole hole": 532.25}, {"member": "cell 6, O 140 (In2GaZn)", "r²SCAN, whole hole": 532.28, "r²SCAN, half a hole": 532.18, "LAK, whole hole": 532.15}, {"member": "cell 6, O 153 (In3Zn)", "r²SCAN, whole hole": 531.51, "r²SCAN, half a hole": 531.35, "LAK, whole hole": 531.47}, {"member": "cell 6, O 160 (In2Zn2)", "r²SCAN, whole hole": 531.58, "r²SCAN, half a hole": 531.36, "LAK, whole hole": 531.47}, {"member": "cell 6, O 162 (InGaZn)", "r²SCAN, whole hole": 531.72, "r²SCAN, half a hole": 531.7, "LAK, whole hole": 531.67}, {"member": "cell 6, O 73 (In2Zn2)", "r²SCAN, whole hole": 532.01, "r²SCAN, half a hole": 531.81, "LAK, whole hole": 532.01}, {"member": "cell 7, O 100 (In2Zn)", "r²SCAN, whole hole": 531.13, "r²SCAN, half a hole": 530.95, "LAK, whole hole": 531.08}, {"member": "cell 7, O 101 (GaZn3)", "r²SCAN, whole hole": 532.59, "r²SCAN, half a hole": 532.64, "LAK, whole hole": 532.44}, {"member": "cell 7, O 109 (In3Zn)", "r²SCAN, whole hole": 531.42, "r²SCAN, half a hole": 531.17, "LAK, whole hole": 531.38}, {"member": "cell 7, O 112 (In3Ga)", "r²SCAN, whole hole": 531.86, "r²SCAN, half a hole": 531.72, "LAK, whole hole": 531.87}, {"member": "cell 7, O 121 (In3Zn)", "r²SCAN, whole hole": 531.7, "r²SCAN, half a hole": 531.58, "LAK, whole hole": 531.69}, {"member": "cell 7, O 138 (InGaZn)", "r²SCAN, whole hole": 532.18, "r²SCAN, half a hole": 532.11, "LAK, whole hole": 532.13}, {"member": "cell 7, O 153 (In2Zn)", "r²SCAN, whole hole": 531.27, "r²SCAN, half a hole": 531.05, "LAK, whole hole": 531.21}, {"member": "cell 7, O 98 (In3)", "r²SCAN, whole hole": 531.53, "r²SCAN, half a hole": 531.31, "LAK, whole hole": 531.52}], "agreement": {"margin": 0.1, "all methods": {"on_each_member's_sign": {"agree": 56, "disagree": 0}, "on_each_pair's_order": {"agree": 1249, "disagree": 2, "too_close_to_tell": 289}}, "r²SCAN, half a hole against r²SCAN, whole hole": {"on_each_member's_sign": {"agree": 56, "disagree": 0}, "on_each_pair's_order": {"agree": 1287, "disagree": 0, "too_close_to_tell": 253}, "mean_difference": -0.118, "mean_absolute_difference_as_percent_of_the_mean_size": 0.0, "mean_absolute_difference_in_changes_between_members_as_percent_of_their_mean_size": 19.9}, "LAK, whole hole against r²SCAN, whole hole": {"on_each_member's_sign": {"agree": 56, "disagree": 0}, "on_each_pair's_order": {"agree": 1299, "disagree": 0, "too_close_to_tell": 241}, "mean_difference": -0.0518, "mean_absolute_difference_as_percent_of_the_mean_size": 0.0, "mean_absolute_difference_in_changes_between_members_as_percent_of_their_mean_size": 9.2}}}, {"quantity": "the mean energy of an O drawn at random, in eV", "methods_and_checks": ["Plane-wave PAW DFT in VASP 6.6.1, with the potentials In_d, Ga_d_GW, Zn, O and H, at 450 eV, in a periodic amorphous cell of about 72 metal atoms, made self-consistent at the one k-point (¼, ¼, ¼). Each run begins with a rough one in PBEsol, which in a charged cell gives a BRMIX warning, as it starts from neutral atoms. Every run is a single point at a structure that r²SCAN relaxed in our DFT code, in a cell that a learned potential had quenched. The O K edge is the absorption of X-rays by one O's 1s electron, in the dipole approximation, as the mean of three polarisations. The cell is made self-consistent, without spin, with a whole 1s electron or half of one taken from that O and from the cell, in the meta-GGA r²SCAN or LAK. With that density held, the empty levels are found at four special k-points. A line's energy is its level, plus the cost in total energy of the whole hole in the same functional, plus one constant for each method, which puts crystalline ZnO's highest peak at 537.6 eV, the median of seven published spectra, which span 1.1 eV. Lines are Gaussians, 1 eV wide at half height, and there are no vibrations or excitations of a second electron. Everything is for 528 to 548 eV. The edge is where the cross-section first reaches 0.25 Mb, the mean energy is weighted by it, and a peak is a maximum that stands out by 3% of the highest. An initial-state shift is the depth of r²SCAN's 1s level with no hole, less the mean in the perfect cell. The O were drawn at random. In, Ga and Zn count as bonded to O within 2.65, 2.35 and 2.5 Å, and to H within 2.45, 2.2 and 2.25, and H to O within 1.3. At three sites in r²SCAN with a whole hole, a 3×3×3 mesh in place of the four k-points changed the cross-section by 1% on average, and moved the edge and peaks by at most 0.1 eV, though a faint peak can come or go. No larger cell was tried, and no second code has repeated a spectrum. Six measured peaks of crystalline β-Ga₂O₃, In₂O₃ and Mg(OH)₂ were compared with our nearest ones. On the scale that we had fixed beforehand, from the highest peaks of ZnO and MgO, r²SCAN's with a whole hole were 1.0 eV off on average, or 30% of the peaks' spacing, which misses our bar of 15%. That matched different peaks of MgO, so after seeing the spectra we set the scale here on ZnO alone. On it the miss is 0.5 eV (15%) with a whole hole in either functional, which is no fresh test. Half a hole does as well on the oxides, but gives no separate first peak in the hydroxide. The heights weren't checked, and we found no measured spectrum of a film like these or of a defect."], "members": [{"member": "cell 1, O 104 (In3Zn)", "r²SCAN, whole hole": 538.46, "r²SCAN, half a hole": 538.67, "LAK, whole hole": 538.45}, {"member": "cell 1, O 117 (InGaZn)", "r²SCAN, whole hole": 538.17, "r²SCAN, half a hole": 538.46, "LAK, whole hole": 538.07}, {"member": "cell 1, O 128 (InGaZn2)", "r²SCAN, whole hole": 538.68, "r²SCAN, half a hole": 539.0, "LAK, whole hole": 538.64}, {"member": "cell 1, O 135 (In3Zn)", "r²SCAN, whole hole": 538.24, "r²SCAN, half a hole": 538.38, "LAK, whole hole": 538.22}, {"member": "cell 1, O 138 (In3)", "r²SCAN, whole hole": 538.36, "r²SCAN, half a hole": 538.38, "LAK, whole hole": 538.31}, {"member": "cell 1, O 152 (In2GaZn)", "r²SCAN, whole hole": 538.07, "r²SCAN, half a hole": 538.36, "LAK, whole hole": 538.06}, {"member": "cell 1, O 163 (In4)", "r²SCAN, whole hole": 538.42, "r²SCAN, half a hole": 538.55, "LAK, whole hole": 538.42}, {"member": "cell 1, O 96 (InGaZn2)", "r²SCAN, whole hole": 538.63, "r²SCAN, half a hole": 538.88, "LAK, whole hole": 538.59}, {"member": "cell 2, O 111 (In3Zn)", "r²SCAN, whole hole": 538.29, "r²SCAN, half a hole": 538.42, "LAK, whole hole": 538.26}, {"member": "cell 2, O 117 (In2GaZn)", "r²SCAN, whole hole": 538.11, "r²SCAN, half a hole": 538.32, "LAK, whole hole": 538.1}, {"member": "cell 2, O 145 (In2Ga)", "r²SCAN, whole hole": 538.17, "r²SCAN, half a hole": 538.45, "LAK, whole hole": 538.11}, {"member": "cell 2, O 146 (InZn2)", "r²SCAN, whole hole": 538.49, "r²SCAN, half a hole": 538.6, "LAK, whole hole": 538.43}, {"member": "cell 2, O 149 (GaZn3)", "r²SCAN, whole hole": 538.87, "r²SCAN, half a hole": 539.19, "LAK, whole hole": 538.84}, {"member": "cell 2, O 161 (In3Zn)", "r²SCAN, whole hole": 538.37, "r²SCAN, half a hole": 538.5, "LAK, whole hole": 538.34}, {"member": "cell 2, O 73 (Ga2Zn2)", "r²SCAN, whole hole": 539.03, "r²SCAN, half a hole": 539.39, "LAK, whole hole": 538.98}, {"member": "cell 2, O 89 (In3Zn)", "r²SCAN, whole hole": 538.21, "r²SCAN, half a hole": 538.5, "LAK, whole hole": 538.2}, {"member": "cell 3, O 102 (InGaZn)", "r²SCAN, whole hole": 538.57, "r²SCAN, half a hole": 538.89, "LAK, whole hole": 538.49}, {"member": "cell 3, O 108 (In3Zn)", "r²SCAN, whole hole": 538.74, "r²SCAN, half a hole": 538.94, "LAK, whole hole": 538.7}, {"member": "cell 3, O 146 (In3Ga)", "r²SCAN, whole hole": 538.21, "r²SCAN, half a hole": 538.5, "LAK, whole hole": 538.24}, {"member": "cell 3, O 147 (In3Zn)", "r²SCAN, whole hole": 538.18, "r²SCAN, half a hole": 538.3, "LAK, whole hole": 538.14}, {"member": "cell 3, O 154 (In2Zn)", "r²SCAN, whole hole": 538.39, "r²SCAN, half a hole": 538.49, "LAK, whole hole": 538.32}, {"member": "cell 3, O 158 (InZn3)", "r²SCAN, whole hole": 538.69, "r²SCAN, half a hole": 538.97, "LAK, whole hole": 538.62}, {"member": "cell 3, O 82 (In3)", "r²SCAN, whole hole": 538.44, "r²SCAN, half a hole": 538.63, "LAK, whole hole": 538.4}, {"member": "cell 3, O 85 (In3)", "r²SCAN, whole hole": 538.51, "r²SCAN, half a hole": 538.62, "LAK, whole hole": 538.46}, {"member": "cell 4, O 101 (Ga2Zn)", "r²SCAN, whole hole": 538.6, "r²SCAN, half a hole": 538.86, "LAK, whole hole": 538.56}, {"member": "cell 4, O 111 (GaZn2)", "r²SCAN, whole hole": 538.64, "r²SCAN, half a hole": 538.94, "LAK, whole hole": 538.62}, {"member": "cell 4, O 115 (In2Zn)", "r²SCAN, whole hole": 538.52, "r²SCAN, half a hole": 538.64, "LAK, whole hole": 538.46}, {"member": "cell 4, O 137 (In3Ga)", "r²SCAN, whole hole": 538.53, "r²SCAN, half a hole": 538.66, "LAK, whole hole": 538.55}, {"member": "cell 4, O 144 (InGa2)", "r²SCAN, whole hole": 538.58, "r²SCAN, half a hole": 538.9, "LAK, whole hole": 538.54}, {"member": "cell 4, O 74 (In2Ga)", "r²SCAN, whole hole": 538.38, "r²SCAN, half a hole": 538.68, "LAK, whole hole": 538.37}, {"member": "cell 4, O 94 (In3Zn)", "r²SCAN, whole hole": 538.18, "r²SCAN, half a hole": 538.26, "LAK, whole hole": 538.14}, {"member": "cell 4, O 96 (In3)", "r²SCAN, whole hole": 538.31, "r²SCAN, half a hole": 538.48, "LAK, whole hole": 538.3}, {"member": "cell 5, O 106 (In2Ga)", "r²SCAN, whole hole": 538.5, "r²SCAN, half a hole": 538.71, "LAK, whole hole": 538.46}, {"member": "cell 5, O 114 (InGaZn)", "r²SCAN, whole hole": 538.51, "r²SCAN, half a hole": 538.75, "LAK, whole hole": 538.5}, {"member": "cell 5, O 122 (InGaZn)", "r²SCAN, whole hole": 538.33, "r²SCAN, half a hole": 538.55, "LAK, whole hole": 538.28}, {"member": "cell 5, O 160 (In2Zn2)", "r²SCAN, whole hole": 538.25, "r²SCAN, half a hole": 538.3, "LAK, whole hole": 538.21}, {"member": "cell 5, O 163 (In2GaZn)", "r²SCAN, whole hole": 538.78, "r²SCAN, half a hole": 539.09, "LAK, whole hole": 538.76}, {"member": "cell 5, O 166 (InZn2)", "r²SCAN, whole hole": 538.4, "r²SCAN, half a hole": 538.61, "LAK, whole hole": 538.36}, {"member": "cell 5, O 73 (InGa2)", "r²SCAN, whole hole": 538.59, "r²SCAN, half a hole": 539.05, "LAK, whole hole": 538.58}, {"member": "cell 5, O 76 (In2Zn)", "r²SCAN, whole hole": 538.55, "r²SCAN, half a hole": 538.74, "LAK, whole hole": 538.49}, {"member": "cell 6, O 110 (In2Zn2)", "r²SCAN, whole hole": 538.35, "r²SCAN, half a hole": 538.54, "LAK, whole hole": 538.31}, {"member": "cell 6, O 125 (InGaZn)", "r²SCAN, whole hole": 538.55, "r²SCAN, half a hole": 538.75, "LAK, whole hole": 538.54}, {"member": "cell 6, O 130 (InGa2Zn)", "r²SCAN, whole hole": 538.75, "r²SCAN, half a hole": 539.12, "LAK, whole hole": 538.77}, {"member": "cell 6, O 140 (In2GaZn)", "r²SCAN, whole hole": 539.05, "r²SCAN, half a hole": 539.17, "LAK, whole hole": 539.01}, {"member": "cell 6, O 153 (In3Zn)", "r²SCAN, whole hole": 538.15, "r²SCAN, half a hole": 538.25, "LAK, whole hole": 538.13}, {"member": "cell 6, O 160 (In2Zn2)", "r²SCAN, whole hole": 538.35, "r²SCAN, half a hole": 538.51, "LAK, whole hole": 538.29}, {"member": "cell 6, O 162 (InGaZn)", "r²SCAN, whole hole": 538.37, "r²SCAN, half a hole": 538.61, "LAK, whole hole": 538.33}, {"member": "cell 6, O 73 (In2Zn2)", "r²SCAN, whole hole": 538.18, "r²SCAN, half a hole": 538.4, "LAK, whole hole": 538.17}, {"member": "cell 7, O 100 (In2Zn)", "r²SCAN, whole hole": 538.33, "r²SCAN, half a hole": 538.44, "LAK, whole hole": 538.28}, {"member": "cell 7, O 101 (GaZn3)", "r²SCAN, whole hole": 538.74, "r²SCAN, half a hole": 539.05, "LAK, whole hole": 538.68}, {"member": "cell 7, O 109 (In3Zn)", "r²SCAN, whole hole": 538.22, "r²SCAN, half a hole": 538.34, "LAK, whole hole": 538.23}, {"member": "cell 7, O 112 (In3Ga)", "r²SCAN, whole hole": 538.57, "r²SCAN, half a hole": 538.81, "LAK, whole hole": 538.59}, {"member": "cell 7, O 121 (In3Zn)", "r²SCAN, whole hole": 538.18, "r²SCAN, half a hole": 538.34, "LAK, whole hole": 538.18}, {"member": "cell 7, O 138 (InGaZn)", "r²SCAN, whole hole": 538.42, "r²SCAN, half a hole": 538.79, "LAK, whole hole": 538.39}, {"member": "cell 7, O 153 (In2Zn)", "r²SCAN, whole hole": 538.53, "r²SCAN, half a hole": 538.64, "LAK, whole hole": 538.47}, {"member": "cell 7, O 98 (In3)", "r²SCAN, whole hole": 538.23, "r²SCAN, half a hole": 538.35, "LAK, whole hole": 538.24}], "agreement": {"margin": 0.1, "all methods": {"on_each_member's_sign": {"agree": 56, "disagree": 0}, "on_each_pair's_order": {"agree": 1002, "disagree": 10, "too_close_to_tell": 528}}, "r²SCAN, half a hole against r²SCAN, whole hole": {"on_each_member's_sign": {"agree": 56, "disagree": 0}, "on_each_pair's_order": {"agree": 1036, "disagree": 5, "too_close_to_tell": 499}, "mean_difference": 0.211, "mean_absolute_difference_as_percent_of_the_mean_size": 0.0, "mean_absolute_difference_in_changes_between_members_as_percent_of_their_mean_size": 42.2}, "LAK, whole hole against r²SCAN, whole hole": {"on_each_member's_sign": {"agree": 56, "disagree": 0}, "on_each_pair's_order": {"agree": 1090, "disagree": 0, "too_close_to_tell": 450}, "mean_difference": -0.0311, "mean_absolute_difference_as_percent_of_the_mean_size": 0.0, "mean_absolute_difference_in_changes_between_members_as_percent_of_their_mean_size": 12.1}}}]}